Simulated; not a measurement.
{"formula": "YOF", "space_group": "P4/nmm", "property": "point defect", "of": {"defect": "Zr on Y's site"}, "method": {"name": "HSE06 supercell at one k-point, with the atoms held where r²SCAN left them after a search in PBEsol, and corrected for its size", "program": "VASP 6.6.1, with our DFT code for the band gap and the permittivities, and pydefect 0.10.1 for the correction", "known_error": "Twenty donors' levels were 0.13 eV from measured ones on average, but the eight deeper than 0.1 eV were 0.3 off and the worst 1.2."}, "notes": ["Charges from +1 to −1 were calculated, in a supercell of 60 atoms whose images lie 10.2 Å apart. There, at one mean-value k-point, away from Γ, VASP relaxed nine defect structures with PBEsol, and then, with r²SCAN, the best at each charge that the defect held. A relaxation stops, often at its first step in the second functional, once it is predicted to gain under 4 meV more in the first or 8 meV in the second, and that gain is counted. One that runs out of steps may have up to 50 meV left. The size correction (after Kumagai and Oba) uses a static permittivity of 9.2 to 15.8 by axis.", "Only the nearest neighbours are listed, so longer bonds may be left out.", "The remaining notes are on the crystal's structure and ground state.", "A real form can lie above another if it is made at high pressure or temperature. DFT can also misrank two forms, as r²SCAN puts rutile above anatase, and hcp Co above bcc.", "The gap in r²SCAN is typically 20 to 30% too narrow, by our tests."], "caution": "Some of these results are doubtful; see the notes after them.", "values": {"host_band_gap_eV": 6.64, "stable_charges": [1, 0, -1], "transition_levels": [{"charges": "+1/0", "above_valence_band_eV": 5.11, "below_conduction_band_eV": 1.53}, {"charges": "0/-1", "above_valence_band_eV": 5.73, "below_conduction_band_eV": 0.91}]}, "structure": {"origin_choice": 2, "cell": {"a": 3.833, "c": 5.45}, "sites": [["Y", "2c", 0.25, 0.25, 0.2113], ["O", "2a", 0.75, 0.25, 0], ["F", "2b", 0.75, 0.25, 0.5]], "relaxed_in": "r²SCAN", "starting_structure": "a calculated one from the Materials Project"}, "ground_state": {"method": "r²SCAN", "program": "our DFT code", "energy_above_hull_meV_per_atom": 17, "magnetic_order": "none"}, "notes_on_the_results": {"notes": ["VASP then ran HSE06 on three of the defect's structures and on the perfect cell, with the atoms held. Those are the states that were stable in r²SCAN or might become so, and the hybrid hasn't tested any other charge. The valence-band top is the perfect cell's highest level, moved by r²SCAN's step from its k-point to the true top, and the gap of 6.6 eV is HSE06's by our DFT code.", "As the Fermi level rises through the gap, the defect's charge goes from +1 to 0, then −1. (+1/0) lies 5.11 eV above the valence-band top and 1.53 eV below the conduction-band bottom. (0/−1) lies 5.73 eV above the valence-band top and 0.91 eV below the conduction-band bottom.", "Counting from the valence-band top, the study from r²SCAN's energies, in the same gap, has (+1/0) at 5.12 eV; (0/−1) at 5.74 eV.", "At a charge of +1, it has 4 O at 2.07 Å and 4 F at 2.45 to 2.50 Å, where Y had 4 O at 2.24 Å and 4 F at 2.48 Å. At a charge of 0, with one unpaired electron and 82% of the atoms' spin on one Zr, it has 4 O at 2.10 Å and 2 F at 2.67 Å, where Y had 4 O at 2.24 Å and 4 F at 2.48 Å. At a charge of −1, it has 4 O at 2.05 Å, where Y had 4 O at 2.24 Å and 4 F at 2.48 Å, and lies 0.5 Å off the site.", "At a charge of −1 at least one starting structure didn't settle, or rearranged the whole cell, and is left out. Where Zr has a partly filled d or f shell, its levels are less sure, since its structures and spins are r²SCAN's, and a hybrid too can misplace such a shell.", "HSE06 often makes so wide a gap too narrow, by a few tenths of an eV or, in the widest, by over 2 eV, so levels may lie further from one edge or both than is given, and one just inside the true gap may be missed.", "The remaining notes are on the crystal's structure and ground state.", "The crystal lies 17 meV per atom above another structure of this formula, a measured one (COD 2106385) in space group R-3m."]}, "run_times": {"this_property": ["Our DFT code, r²SCAN single point (6 atoms, 108 k-points): 4 s on 4 vCPUs (AMD EPYC).", "Our DFT code, HSE06 single point with band energies (6 atoms, 64 k-points, bands at 4 k-points): 15 s on 16 vCPUs (AMD EPYC).", "Our DFT code, r²SCAN single point with band energies (6 atoms, 216 k-points, bands at 4 k-points): 5 s on 4 vCPUs (AMD EPYC).", "Our DFT code, r²SCAN DFPT Γ-point phonons, permittivity and Born charges with their ground state (6 atoms, 108 k-points, 108-point k-mesh for the density and further k-points of its own for the field's response): 17 s on 4 vCPUs (AMD EPYC).", "pydefect, finite-size charge corrections, 10 runs: 2 to 3 s each on 4 vCPUs, summing to 21 s.", "Its runs, timed or not, include those on the perfect crystal, and the semilocal search for the defect's structures."]}}